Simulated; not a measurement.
{"series": "Guests making the same hops into vacancies of amorphous Ni₅₀Ta₅₀: hop 2, between sites of Ni", "what_changes": "the guest", "about": "These values are gathered from the members' own records, and the series may have further members that aren't given here. A pair of members is compared in the methods that have both. The methods disagree on it if two put it in opposite orders, each by more than any stated margin, and it's otherwise too close to tell if one is within that margin. Signs are counted likewise. A percentage is null where the mean size is within the margin. Agreement between methods doesn't show that they're right.", "quantities": [{"quantity": "the energy of putting the guest on that site, against both elements, in eV", "methods_and_checks": ["Plane-wave PAW DFT, on paths that a learned potential proposed, in cells of 100 to 120 atoms that learned potentials quenched. The other methods are single points on them, and PBEsol's and RPBE's are scaled to their own volumes. This missed its check. In 14 cases in glasses of metals alone, changes between guests in the main method's mean activation over the host's own atom were set against those in measured activation energies of diffusion (Hahn et al., 1987; Dörner and Mehrer, 1991; Sharma et al., 1994; Faupel et al., 2003). They were off by a mean of 0.28 eV, or 99% of their measured size, and 3 of the 6 over 0.3 eV had the right sign. No barrier, binding, substitution energy or vacancy's energy was checked by itself. Sites differ, and one guest's barriers in one host scatter by a median 60% of their mean."], "members": [{"member": "Li", "r²SCAN": 1.13, "PBEsol": 1.18, "RPBE": 1.06}, {"member": "Be", "r²SCAN": 0.06, "PBEsol": 0.17, "RPBE": 0.11}, {"member": "B", "r²SCAN": 0.44, "PBEsol": 0.49, "RPBE": 0.53}, {"member": "Na", "r²SCAN": 3.3, "PBEsol": 3.42, "RPBE": 3.27}, {"member": "Al", "r²SCAN": -0.37, "RPBE": -0.27}, {"member": "Si", "r²SCAN": -0.81, "PBEsol": -0.81, "RPBE": -0.65}, {"member": "P", "r²SCAN": -0.79, "PBEsol": -0.83, "RPBE": -0.54}, {"member": "K", "r²SCAN": 5.48, "PBEsol": 5.33, "RPBE": 5.42}, {"member": "Ti", "r²SCAN": 0.29, "PBEsol": 0.33, "RPBE": 0.32}, {"member": "V", "r²SCAN": 0.61, "PBEsol": 0.75, "RPBE": 0.68}, {"member": "Cr"}, {"member": "Mn"}, {"member": "Fe"}, {"member": "Co"}, {"member": "Cu", "r²SCAN": 0.51, "PBEsol": 0.56, "RPBE": 0.55}, {"member": "Zn", "r²SCAN": 0.36, "PBEsol": 0.46, "RPBE": 0.49}, {"member": "Ga", "r²SCAN": -0.14, "PBEsol": -0.05, "RPBE": 0.03}, {"member": "Ge", "r²SCAN": -0.09, "PBEsol": -0.13, "RPBE": 0.04}, {"member": "Y", "r²SCAN": 1.77, "PBEsol": 1.66, "RPBE": 1.61}, {"member": "Zr", "r²SCAN": 0.73, "PBEsol": 0.73, "RPBE": 0.68}, {"member": "Nb", "r²SCAN": 0.91, "PBEsol": 0.94, "RPBE": 0.89}, {"member": "Mo", "r²SCAN": 1.1, "PBEsol": 1.1, "RPBE": 1.05}, {"member": "Ru", "PBEsol": 0.34, "RPBE": 0.26}, {"member": "Rh", "r²SCAN": -0.28, "PBEsol": -0.18, "RPBE": -0.22}, {"member": "Pd", "r²SCAN": 0.14, "PBEsol": 0.09, "RPBE": 0.14}, {"member": "Ag", "r²SCAN": 1.61, "PBEsol": 1.47, "RPBE": 1.56}, {"member": "In", "r²SCAN": 1.17, "PBEsol": 1.23, "RPBE": 1.35}, {"member": "Sn", "r²SCAN": 0.82, "RPBE": 0.92}, {"member": "Sb", "r²SCAN": 0.89, "PBEsol": 0.83, "RPBE": 0.96}, {"member": "La", "r²SCAN": 2.72, "PBEsol": 2.49, "RPBE": 2.53}, {"member": "Hf", "r²SCAN": 0.6, "PBEsol": 0.63, "RPBE": 0.6}, {"member": "Ta", "r²SCAN": 0.83, "PBEsol": 0.87, "RPBE": 0.81}, {"member": "W", "r²SCAN": 1.27, "PBEsol": 1.26, "RPBE": 1.22}, {"member": "Re", "r²SCAN": 0.7, "PBEsol": 0.83, "RPBE": 0.75}, {"member": "Ir", "r²SCAN": -0.53, "RPBE": -0.42}, {"member": "Pt", "r²SCAN": -0.65, "PBEsol": -0.55, "RPBE": -0.55}, {"member": "Au", "r²SCAN": 0.67, "PBEsol": 0.61, "RPBE": 0.69}, {"member": "Bi", "r²SCAN": 2.36, "PBEsol": 2.2, "RPBE": 2.32}]}, {"quantity": "the guest's binding to the vacancy, positive where they attract, in eV", "methods_and_checks": ["Plane-wave PAW DFT, on paths that a learned potential proposed, in cells of 100 to 120 atoms that learned potentials quenched. The other methods are single points on them, and PBEsol's and RPBE's are scaled to their own volumes. This missed its check. In 14 cases in glasses of metals alone, changes between guests in the main method's mean activation over the host's own atom were set against those in measured activation energies of diffusion (Hahn et al., 1987; Dörner and Mehrer, 1991; Sharma et al., 1994; Faupel et al., 2003). They were off by a mean of 0.28 eV, or 99% of their measured size, and 3 of the 6 over 0.3 eV had the right sign. No barrier, binding, substitution energy or vacancy's energy was checked by itself. Sites differ, and one guest's barriers in one host scatter by a median 60% of their mean."], "members": [{"member": "Li", "note": "Its record lists a doubt.", "r²SCAN": -0.17, "PBEsol": -0.14, "RPBE": -0.19}, {"member": "Be", "r²SCAN": -0.06, "PBEsol": -0.02, "RPBE": -0.07}, {"member": "B", "r²SCAN": 0.44, "PBEsol": 0.42, "RPBE": 0.42}, {"member": "Na", "r²SCAN": 0.0, "PBEsol": 0.03, "RPBE": 0.02}, {"member": "Al", "r²SCAN": 0.01, "PBEsol": 0.03, "RPBE": 0.01}, {"member": "Si", "r²SCAN": 0.12, "PBEsol": 0.15, "RPBE": 0.12}, {"member": "P", "r²SCAN": 0.44, "PBEsol": 0.43, "RPBE": 0.42}, {"member": "K", "note": "Its record lists a doubt.", "r²SCAN": 0.19, "PBEsol": 0.12, "RPBE": 0.14}, {"member": "Ti", "note": "Its record lists a doubt.", "r²SCAN": 0.03, "PBEsol": 0.06, "RPBE": 0.06}, {"member": "V", "r²SCAN": 0.05, "PBEsol": 0.1, "RPBE": 0.09}, {"member": "Cr"}, {"member": "Mn"}, {"member": "Fe"}, {"member": "Co"}, {"member": "Cu", "r²SCAN": -0.06, "PBEsol": -0.04, "RPBE": -0.05}, {"member": "Zn", "r²SCAN": -0.03, "PBEsol": 0.0, "RPBE": -0.02}, {"member": "Ga", "r²SCAN": 0.06, "PBEsol": 0.09, "RPBE": 0.06}, {"member": "Ge", "r²SCAN": 0.18, "PBEsol": 0.19, "RPBE": 0.17}, {"member": "Y", "note": "Its record lists a doubt.", "r²SCAN": 0.07, "PBEsol": 0.05, "RPBE": 0.09}, {"member": "Zr", "note": "Its record lists a doubt.", "r²SCAN": 0.03, "PBEsol": 0.04, "RPBE": 0.08}, {"member": "Nb", "note": "Its record lists a doubt.", "r²SCAN": 0.1, "PBEsol": 0.15, "RPBE": 0.15}, {"member": "Mo", "r²SCAN": 0.19, "PBEsol": 0.22, "RPBE": 0.22}, {"member": "Ru", "r²SCAN": 0.25, "PBEsol": 0.26, "RPBE": 0.26}, {"member": "Rh", "r²SCAN": 0.17, "PBEsol": 0.15, "RPBE": 0.19}, {"member": "Pd", "r²SCAN": 0.1, "PBEsol": 0.08, "RPBE": 0.11}, {"member": "Ag", "r²SCAN": 0.17, "PBEsol": 0.18, "RPBE": 0.19}, {"member": "In", "note": "Its record lists a doubt.", "r²SCAN": 0.26, "PBEsol": 0.27, "RPBE": 0.27}, {"member": "Sn", "r²SCAN": 0.33, "PBEsol": 0.33, "RPBE": 0.33}, {"member": "Sb", "r²SCAN": 0.42, "PBEsol": 0.4, "RPBE": 0.4}, {"member": "La", "note": "Its record lists a doubt.", "r²SCAN": 0.44, "PBEsol": 0.45, "RPBE": 0.46}, {"member": "Hf", "note": "Its record lists a doubt.", "r²SCAN": 0.04, "PBEsol": 0.06, "RPBE": 0.09}, {"member": "Ta", "note": "Its record lists a doubt.", "r²SCAN": 0.11, "PBEsol": 0.15, "RPBE": 0.16}, {"member": "W", "r²SCAN": 0.18, "PBEsol": 0.22, "RPBE": 0.22}, {"member": "Re", "r²SCAN": 0.27, "PBEsol": 0.3, "RPBE": 0.29}, {"member": "Ir", "r²SCAN": 0.3, "PBEsol": 0.28, "RPBE": 0.33}, {"member": "Pt", "r²SCAN": 0.22, "PBEsol": 0.19, "RPBE": 0.22}, {"member": "Au", "r²SCAN": 0.28, "PBEsol": 0.27, "RPBE": 0.28}, {"member": "Bi", "note": "Its record lists a doubt.", "r²SCAN": 0.47, "PBEsol": 0.44, "RPBE": 0.44}]}, {"quantity": "the hop's barrier, in eV", "methods_and_checks": ["Plane-wave PAW DFT, on paths that a learned potential proposed, in cells of 100 to 120 atoms that learned potentials quenched. The other methods are single points on them, and PBEsol's and RPBE's are scaled to their own volumes. This missed its check. In 14 cases in glasses of metals alone, changes between guests in the main method's mean activation over the host's own atom were set against those in measured activation energies of diffusion (Hahn et al., 1987; Dörner and Mehrer, 1991; Sharma et al., 1994; Faupel et al., 2003). They were off by a mean of 0.28 eV, or 99% of their measured size, and 3 of the 6 over 0.3 eV had the right sign. No barrier, binding, substitution energy or vacancy's energy was checked by itself. Sites differ, and one guest's barriers in one host scatter by a median 60% of their mean."], "members": [{"member": "Li", "note": "Its record lists a doubt.", "r²SCAN": 2.04, "PBEsol": 2.1, "RPBE": 1.86}, {"member": "Be", "RPBE": 2.11}, {"member": "B", "r²SCAN": 1.52, "PBEsol": 1.53, "RPBE": 1.32}, {"member": "Na", "note": "From both sites the guest relaxed to within 1 Å of one place, so it makes no hop between them."}, {"member": "Al", "PBEsol": 2.96, "RPBE": 2.65}, {"member": "Si", "r²SCAN": 2.39, "PBEsol": 2.44, "RPBE": 2.09}, {"member": "P", "r²SCAN": 1.45, "PBEsol": 1.56, "RPBE": 1.21}, {"member": "K", "note": "From both sites the guest relaxed to within 1 Å of one place, so it makes no hop between them."}, {"member": "Ti", "note": "Its record lists a doubt.", "r²SCAN": 2.76, "PBEsol": 2.76, "RPBE": 2.59}, {"member": "V", "r²SCAN": 2.29, "PBEsol": 2.22, "RPBE": 2.0}, {"member": "Cr"}, {"member": "Mn"}, {"member": "Fe"}, {"member": "Co"}, {"member": "Ni", "r²SCAN": 2.12, "PBEsol": 2.13, "RPBE": 1.87}, {"member": "Cu", "PBEsol": 2.29, "RPBE": 1.98}, {"member": "Zn", "PBEsol": 2.51, "RPBE": 2.19}, {"member": "Ga", "PBEsol": 2.67, "RPBE": 2.33}, {"member": "Ge", "r²SCAN": 2.2, "PBEsol": 2.28, "RPBE": 1.95}, {"member": "Y", "note": "Its record lists a doubt.", "r²SCAN": 0.27, "PBEsol": 0.19, "RPBE": 0.22}, {"member": "Zr", "note": "From both sites the guest relaxed to within 1 Å of one place, so it makes no hop between them."}, {"member": "Nb", "note": "Its record lists a doubt.", "r²SCAN": 2.73, "PBEsol": 2.77, "RPBE": 2.55}, {"member": "Mo", "r²SCAN": 2.22, "PBEsol": 2.29, "RPBE": 2.05}, {"member": "Ru", "r²SCAN": 1.99, "PBEsol": 2.05, "RPBE": 1.79}, {"member": "Rh", "r²SCAN": 2.14, "PBEsol": 2.18, "RPBE": 1.92}, {"member": "Pd", "r²SCAN": 2.28, "PBEsol": 2.34, "RPBE": 2.03}, {"member": "Ag", "PBEsol": 2.57, "RPBE": 2.24}, {"member": "In", "note": "Its record lists a doubt.", "r²SCAN": 2.96, "PBEsol": 2.99}, {"member": "Sn", "r²SCAN": 2.94, "PBEsol": 2.97, "RPBE": 2.63}, {"member": "Sb", "r²SCAN": 2.64, "PBEsol": 2.7, "RPBE": 2.36}, {"member": "La", "note": "From both sites the guest relaxed to within 1 Å of one place, so it makes no hop between them."}, {"member": "Hf", "note": "From both sites the guest relaxed to within 1 Å of one place, so it makes no hop between them."}, {"member": "Ta", "note": "Its record lists a doubt.", "r²SCAN": 2.93, "PBEsol": 2.97, "RPBE": 2.74}, {"member": "W", "r²SCAN": 2.53, "PBEsol": 2.58}, {"member": "Re", "r²SCAN": 2.21, "PBEsol": 2.29, "RPBE": 1.94}, {"member": "Ir", "r²SCAN": 2.54, "PBEsol": 2.55, "RPBE": 2.3}, {"member": "Pt", "r²SCAN": 2.6, "PBEsol": 2.61, "RPBE": 2.31}, {"member": "Au", "r²SCAN": 2.7, "PBEsol": 2.74, "RPBE": 2.39}, {"member": "Bi", "note": "Its record lists a doubt.", "r²SCAN": 2.48, "PBEsol": 2.56, "RPBE": 2.22}]}, {"quantity": "the energy of forming the vacancy beside the guest and making the hop, over that for the host's own atom, in eV", "methods_and_checks": ["Plane-wave PAW DFT, on paths that a learned potential proposed, in cells of 100 to 120 atoms that learned potentials quenched. The other methods are single points on them, and PBEsol's and RPBE's are scaled to their own volumes. This missed its check. In 14 cases in glasses of metals alone, changes between guests in the main method's mean activation over the host's own atom were set against those in measured activation energies of diffusion (Hahn et al., 1987; Dörner and Mehrer, 1991; Sharma et al., 1994; Faupel et al., 2003). They were off by a mean of 0.28 eV, or 99% of their measured size, and 3 of the 6 over 0.3 eV had the right sign. No barrier, binding, substitution energy or vacancy's energy was checked by itself. Sites differ, and one guest's barriers in one host scatter by a median 60% of their mean."], "members": [{"member": "Li", "note": "Its record lists a doubt.", "r²SCAN": 0.09, "PBEsol": 0.11, "RPBE": 0.17}, {"member": "Be", "PBEsol": 0.3, "RPBE": 0.3}, {"member": "B", "r²SCAN": -1.04, "PBEsol": -1.02, "RPBE": -0.97}, {"member": "Na", "note": "From both sites the guest relaxed to within 1 Å of one place, so it makes no hop between them."}, {"member": "Al", "PBEsol": 0.8, "RPBE": 0.77}, {"member": "Si", "r²SCAN": 0.15, "PBEsol": 0.17, "RPBE": 0.1}, {"member": "P", "r²SCAN": -1.11, "PBEsol": -1.01, "RPBE": -1.08}, {"member": "K", "note": "From both sites the guest relaxed to within 1 Å of one place, so it makes no hop between them."}, {"member": "Ti", "note": "Its record lists a doubt.", "r²SCAN": 0.61, "PBEsol": 0.57, "RPBE": 0.66}, {"member": "V", "r²SCAN": 0.12, "PBEsol": -0.01, "RPBE": 0.04}, {"member": "Cr"}, {"member": "Mn"}, {"member": "Fe"}, {"member": "Co"}, {"member": "Cu", "PBEsol": 0.19, "RPBE": 0.16}, {"member": "Zn", "PBEsol": 0.38, "RPBE": 0.33}, {"member": "Ga", "PBEsol": 0.45, "RPBE": 0.39}, {"member": "Ge", "r²SCAN": -0.1, "PBEsol": -0.04, "RPBE": -0.09}, {"member": "Y", "note": "Its record lists a doubt.", "r²SCAN": -1.92, "PBEsol": -1.99, "RPBE": -1.75}, {"member": "Zr", "note": "From both sites the guest relaxed to within 1 Å of one place, so it makes no hop between them."}, {"member": "Nb", "note": "Its record lists a doubt.", "r²SCAN": 0.5, "PBEsol": 0.5, "RPBE": 0.53}, {"member": "Mo", "r²SCAN": -0.09, "PBEsol": -0.06, "RPBE": -0.05}, {"member": "Ru", "r²SCAN": -0.38, "PBEsol": -0.33, "RPBE": -0.34}, {"member": "Rh", "r²SCAN": -0.16, "PBEsol": -0.1, "RPBE": -0.14}, {"member": "Pd", "r²SCAN": 0.06, "PBEsol": 0.12, "RPBE": 0.05}, {"member": "Ag", "PBEsol": 0.27, "RPBE": 0.17}, {"member": "In", "note": "Its record lists a doubt.", "r²SCAN": 0.58, "PBEsol": 0.59, "RPBE": 0.51}, {"member": "Sn", "r²SCAN": 0.49, "PBEsol": 0.51, "RPBE": 0.42}, {"member": "Sb", "r²SCAN": 0.1, "PBEsol": 0.17, "RPBE": 0.08}, {"member": "La", "note": "From both sites the guest relaxed to within 1 Å of one place, so it makes no hop between them."}, {"member": "Hf", "note": "From both sites the guest relaxed to within 1 Å of one place, so it makes no hop between them."}, {"member": "Ta", "note": "Its record lists a doubt.", "r²SCAN": 0.7, "PBEsol": 0.69, "RPBE": 0.71}, {"member": "W", "r²SCAN": 0.23, "PBEsol": 0.23, "RPBE": 0.17}, {"member": "Re", "r²SCAN": -0.17, "PBEsol": -0.13, "RPBE": -0.22}, {"member": "Ir", "r²SCAN": 0.11, "PBEsol": 0.14, "RPBE": 0.1}, {"member": "Pt", "r²SCAN": 0.26, "PBEsol": 0.3, "RPBE": 0.22}, {"member": "Au", "r²SCAN": 0.3, "PBEsol": 0.34, "RPBE": 0.23}, {"member": "Bi", "note": "Its record lists a doubt.", "r²SCAN": -0.11, "PBEsol": -0.01, "RPBE": -0.1}]}]}